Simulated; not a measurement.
{"formula": "Ca2MgZn", "space_group": "P4/mmm", "property": "Bader charges", "method": {"name": "r²SCAN, with Bader's analysis of the density", "program": "our DFT code", "known_error": "In our tests on over 100 crystals, our DFT code's and VASP's mean charges of an element differed by 0.01 e in the median, and by about 0.3 e at most, in perchlorates, where our DFT code's match a calculation with all the electrons."}, "notes": ["A Bader charge is not an oxidation state: in a salt it's usually smaller, and in an alloy it also counts how the atoms share the space.", "Our own script averages the atoms' charges, and gives any maximum of the density on a bond between two like atoms of a non-metal or metalloid to those atoms.", "Electrons between the atoms, as in an electride, count as an atom's unless the density has a maximum there."], "values": {"mean_charges_e": {"Ca": 1.24, "Mg": -0.92, "Zn": -1.56}, "mean_basin_volumes_Å3": {"Ca": 16.9, "Mg": 40.3, "Zn": 36.8}}, "structure": {"cell": {"a": 3.706, "c": 8.068}, "sites": [["Ca", "2g", 0, 0, 0.2803], ["Mg", "1c", 0.5, 0.5, 0], ["Zn", "1d", 0.5, 0.5, 0.5]], "relaxed_in": "r²SCAN", "starting_structure": "a calculated one from the Alexandria database"}, "ground_state": {"method": "r²SCAN", "program": "our DFT code", "energy_above_hull_meV_per_atom": 21, "magnetic_order": "none"}, "notes_on_the_results": {"notes": ["The remaining notes are on the crystal's structure and ground state.", "Another structure of this formula, one from Alexandria in space group Cmcm, lies 9 meV per atom below the crystal."]}, "run_times": {"this_property": ["Our DFT code, r²SCAN single point with Bader charges (4 atoms, 1,960 k-points): 12 s on 4 vCPUs (Intel Xeon)."]}}